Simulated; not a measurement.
{"formula": "K3YAc2Se6", "space_group": "C2/m", "property": "Bader charges", "method": {"name": "r²SCAN+rVV10, with Bader's analysis of the density", "program": "our DFT code", "known_error": "In our tests on over 100 crystals, our DFT code's and VASP's mean charges of an element differed by 0.01 e in the median, and by about 0.3 e at most, in perchlorates, where our DFT code's match a calculation with all the electrons."}, "notes": ["A Bader charge is not an oxidation state: in a salt it's usually smaller, and in an alloy it also counts how the atoms share the space.", "Our own script averages the atoms' charges, and gives any maximum of the density on a bond between two like atoms of a non-metal or metalloid to those atoms.", "The values leave out spin–orbit coupling.", "The remaining notes are on the crystal's structure and ground state.", "The gap in r²SCAN+rVV10 is typically 20 to 30% too narrow, by our tests.", "With spin–orbit coupling a gap in r²SCAN+rVV10 is usually too narrow, so it needn't be nearer the real one than the gap without."], "values": {"mean_charges_e": {"K": 0.8, "Y": 1.99, "Ac": 1.99, "Se": -1.4}, "mean_basin_volumes_Å3": {"K": 22.0, "Y": 16.0, "Ac": 25.7, "Se": 42.2}}, "structure": {"cell": {"a": 19.822, "b": 4.426, "c": 9.162, "beta": 105.79}, "sites": [["K", "2a", 0, 0, 0], ["K", "4i", 0.3326, 0, 0.6655], ["Y", "2c", 0, 0, 0.5], ["Ac", "4i", 0.3366, 0, 0.1723], ["Se", "4i", 0.1522, 0, 0.5876], ["Se", "4i", 0.1726, 0, 0.0702], ["Se", "4i", 0.4976, 0, 0.2859]], "relaxed_in": "r²SCAN+rVV10", "starting_structure": "a calculated one from the Alexandria database"}, "ground_state": {"method": "r²SCAN+rVV10", "program": "our DFT code", "energy_above_hull_meV_per_atom": 18, "magnetic_order": "none"}, "run_times": {"this_property": ["Our DFT code, r²SCAN+rVV10 single point with Bader charges (12 atoms, 108 k-points): 42 s on 16 vCPUs (Intel Xeon)."]}}